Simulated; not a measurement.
{"formula": "La3Ag3Zn8", "space_group": "Immm", "property": "optical response and colour of a metal", "method": {"name": "r²SCAN", "program": "dft", "known_error": "In our tests on 21 metals, its reflectance near 633 nm missed the measured one by 4 percentage points in the median, but by 19 to 28 in copper, TiN and AuAl₂, and in an earlier test by 38 in VN."}, "notes": ["The spectrum is that of independent particles, without local fields or spin–orbit coupling. The free electrons' damping isn't calculated, but taken as 0.1 eV. The transitions between bands are smeared by 0.1 eV, and their lifetimes, which would smooth peaks and dips, are left out.", "A reflectance is a flat surface's at normal incidence, and the colour is that of its mirror reflection in daylight. They and ε are means over polarisations. The film is free-standing and has that mean ε, and the sunlight is AM1.5G. The sphere is far smaller than the wavelength, and a value for a range is a mean over photon energy.", "r²SCAN puts the filled d bands of Ag too high, so any transitions from them begin too low, in a true metal by some tenths of an eV. r²SCAN misplaces the f levels of La, so the transitions from or to them are unreliable.", "The lowest plasmon is taken as the first energy at which ε₁ rises through zero with an ε₂ under 2, or under 5 if that zero is sharp. The strongest peak of energy loss can lie far higher."], "values": {"unscreened_plasma_energy_of_free_electrons_eV": 3.44, "least_unscreened_plasma_energy_over_polarisations_eV": 2.55, "polarisation_of_plasmon_and_onset": "along a", "lowest_plasmon_eV": 3.55, "interband_onset_eV": null, "width_of_clear_window_above_plasmon_eV": 0.0, "reflectance_percent": {"450 nm": 61, "550 nm": 63, "633 nm": 64, "650 nm": 64}, "permittivity_at_633_nm": {"ε1": -9.5, "ε2": 19}, "interband_ε2": {"0.5 eV": 94, "0.75 eV": 81, "1 eV": 49, "1.25 eV": 32, "1.5 eV": 25, "2 eV": 18, "3 eV": 8.3, "5 eV": 6.4}, "plasmonic_quality_−ε1/ε2_at_633_nm": 0.49, "colour_CIELAB": {"L*": 84, "a*": 0, "b*": 2, "C*": 2}, "sunlight_absorbed_by_an_opaque_piece_percent": 33, "daylight_through_a_10_nm_film_percent": 25, "width_of_hyperbolic_range_eV": 0.0, "absorption_of_a_small_sphere_in_water_um2_per_um3": {"400 to 700 nm": 20, "700 to 1350 nm": 4.4}, "mean_interband_ε2_from_800_to_2500_nm": 54}, "structure": {"cell": {"a": 4.538, "b": 8.969, "c": 13.684}, "sites": [["La", "2a", 0, 0, 0], ["La", "4i", 0, 0, 0.2995], ["Ag", "2d", 0.5, 0, 0.5], ["Ag", "4h", 0, 0.2089, 0.5], ["Zn", "8l", 0, 0.2802, 0.1362], ["Zn", "8l", 0, 0.359, 0.3329]], "relaxed_in": "r²SCAN", "starting_structure": "a calculated one from the Open Quantum Materials Database"}, "ground_state": {"method": "r²SCAN", "program": "dft", "energy_above_hull_meV_per_atom": 10, "magnetic_order": "none"}, "notes_on_the_results": {"notes": ["The free electrons' plasma energy is 3.44 eV (4.3 along a, 2.6 along b and 3.2 along c). The plasmon is given for light polarised along a, where the crystal conducts best. With the transitions between bands, the lowest plasmon lies at 3.55 eV, where that polarisation's ε₁ rises through zero and ε₂, with the free electrons' part, is 3.9. With such a loss a zero counts only if its width is under a fifth of its energy, and this one's width is 0.61 eV. By axis, the lowest plasmons are: 3.55 eV along a, none under 8 eV (a zero at 0.34 eV is too damped) along b and none under 8 eV (a zero at 0.48 eV is too damped) along c.", "Up to 8 eV, the mean ε₂ of the transitions between bands has a local peak of 8.5 at 4.4 eV. For light polarised along a, the ε₂ of the transitions between bands is already over 1 at 0.3 eV, the lowest energy that is looked at, so no onset is given. It is over 1 at the plasmon, so no clear window, in which it would stay under 1, opens there.", "At 633 nm, depending on the polarisation, it reflects 64% along a, 61% along b and 67% along c, a contrast of 6 points.", "Between 0.5 and 5 eV, a small sphere of it in water absorbs with its most prominent peak at 3.42 eV, where its cross-section for each volume is 65 μm² per μm³ and ε is −1.7 + 3.9i for the polarisation that absorbs most. The sphere's plasmon needs ε₁ near −3.5 and a small ε₂.", "From 3.55 eV to 4.40 eV, ε₁ is negative for one polarisation and positive for another, and that is the widest of several such stretches. But to count as hyperbolic it has to be larger in size than ε₂ in both, and no such range is 0.05 eV wide. Within that stretch it comes nearest at 3.99 eV, where ε is 2.6 + 5.6i along a, −2.7 + 5.8i along b and −0.09 + 6.5i along c."]}, "run_times": {"this_property": ["r²SCAN single point with independent-particle optics (14 atoms, 288 k-points, 144-point k-mesh for the optics, 211 bands, k·p interpolation between the k-points): 61 s on 16 vCPUs (AMD EPYC)."]}}